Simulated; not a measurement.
{"formula": "FrCuAu2S2", "space_group": "C2/m", "property": "refractive index and optical absorption", "method": {"name": "r²SCAN+rVV10 by independent particles, moved to HSE06's gap, without excitons, local fields, phonons or spin–orbit coupling", "program": "dft", "known_error": "In our tests on 54 crystals with direct gaps over 1.2 eV, it missed the refractive index measured below the gap by 3% on average, while Abbe numbers were about a quarter too high, and absorption near the edge was often only half the measured."}, "notes": ["If p, d or f levels of Au form a band edge, spin–orbit coupling mixes them, which can shrink the spread between polarisations.", "The onsets share the error of HSE06's gap. In our tests on 80 compounds of Cu or Ag, HSE06 missed the measured gap by 0.35 eV on average, and was usually too narrow.", "Coordinates of k are in the reciprocal axes of the conventional cell.", "The remaining notes are on the crystal's structure and ground state.", "Nearly all the compounds of Fr from which the hull is built are copies of like elements' compounds, so a missing competing phase is likelier than usual.", "r²SCAN+rVV10 puts Cu's and Ag's filled d levels too high, so such a compound's gap is typically 0.6 to 1.1 eV too narrow, and can close."], "caution": "Some of these results are doubtful; see the notes after them.", "structure": {"cell": {"a": 9.546, "b": 6.3, "c": 5.6, "beta": 92.25}, "sites": [["Fr", "2a", 0, 0, 0], ["Cu", "2d", 0, 0.5, 0.5], ["Au", "4f", 0.25, 0.25, 0.5], ["S", "4i", 0.3446, 0, 0.7686]], "relaxed_in": "r²SCAN+rVV10", "starting_structure": "a guess, made by putting other elements into another crystal's structure, with its cell estimated from like compounds, by learned potentials and a fit to DFT's volumes"}, "values": {"refractive_index_at_long_wavelengths": 2.35, "electronic_permittivity": 5.51, "refractive_index_at_589_nm": 2.53, "refractive_index_at_589_nm_by_polarisation": {"at 8° from c": 2.26, "nearly perpendicular to the bc plane": 2.62, "along b": 2.69}, "birefringence_at_long_wavelengths": 0.309, "birefringence_at_589_nm": 0.437, "abbe_number": null, "onset_of_direct_absorption_at_1_per_μm_eV": 2.71, "onset_above_band_gap_eV": 0.61, "onset_of_direct_absorption_at_10_per_μm_eV": 3.12, "direct_absorption_at_589_nm_per_μm": 0, "efficiency_of_an_ideal_solar_cell_0.5_μm_thick_by_direct_absorption_percent": 6.5}, "ground_state": {"method": "r²SCAN+rVV10", "program": "dft", "energy_above_hull_meV_per_atom": 8, "magnetic_order": "none"}, "notes_on_the_results": {"notes": ["Every transition is moved up by 0.76 eV, which makes the least direct gap 2.60 eV, as in HSE06. The band gap in HSE06 is 2.09 eV, and without phonons nothing is absorbed between the two.", "The transition across r²SCAN+rVV10's least direct gap, at the zone-boundary point k = (0, 0, 0.5), is allowed: its Kane energy 2|p|²/m is 1.34 eV, as a mean over polarisations.", "Some polarisation reaches 1 per μm at 2.62 eV, and at 3.08 eV all of them do, a spread of 0.46 eV. The first polarisation lies along b and the last at 4° from c, 90° apart.", "Up to 10 eV, the mean ε₂, smoothed by 0.1 eV, has peaks of 5.3 at 3.7 eV, 5.2 at 4.8 eV, 6.5 at 5.7 eV and 4.6 at 8.7 eV.", "The mean index rises by 0.2095 from 656 to 486 nm, for an Abbe number of 7.3, which doesn't count, since the crystal absorbs at or near those wavelengths.", "Sunlight (AM1.5G) offers 12.6 mA/cm² above the band gap of 2.09 eV, of which a film 500 nm thick on a mirror, with no reflection at its front, absorbs 4.0 by direct transitions. With only the radiative loss of a perfect absorber with that gap, a film's efficiency would be 6.5%. With so indirect a gap a real film also absorbs with a phonon's help, as silicon does, and could be far more efficient.", "Spin–orbit coupling, which is left out, narrows the least direct gap by 0.12 eV, and may move the onsets by as much."]}, "run_times": {"this_property": ["HSE06 single point with band energies (6 atoms, 90 k-points, bands at 4 k-points): 12 s on 16 vCPUs (AMD EPYC).", "r²SCAN+rVV10 single point with independent-particle optics, 2 runs (6 atoms, 5×5×5 k-mesh): 52 s (1 k-point for the optics, 12 empty bands) and 8.1 min (31 empty bands, k·p interpolation between the k-points) on 4 vCPUs (Intel Xeon).", "Together these used 39 vCPU-minutes."]}}